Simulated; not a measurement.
{"formula": "KInBr4", "space_group": "Pnna", "property": "large polarons", "method": {"name": "r²SCAN+rVV10, by Fröhlich's model and Feynman's solution of it, from the band masses, the Born charges and the vibrations at Γ, with the response to a field in r²SCAN", "program": "dft", "known_error": "In our tests on six simple semiconductors and halides, the electrons' coupling lay within 20% of the value that follows from measurements in five (listed by Devreese, arXiv:cond-mat/0004497) and was half of it in CuCl (whose measured phonon we took from memory), and holes, edges of d or f bands and compounds of Pb, Bi or Po weren't tested."}, "notes": ["Spin–orbit coupling is left out. Where an edge is made of the levels of In or Br, other than s levels, it can change that carrier's mass severalfold, and the other values change with the mass.", "Masses are in electron masses, at the polar phonons' energy from each band edge, and α is the Fröhlich coupling. The model leaves out short-range forces, which can trap a carrier whatever its α.", "The remaining notes are on the crystal's structure and ground state.", "The gap of a halide in r²SCAN+rVV10 is typically 25 to 35% too narrow, by our tests."], "caution": "Some of these results are doubtful; see the notes after them.", "values": {"electron_frohlich_coupling": null, "electron_polaron_binding_meV": null, "electron_polaron_mass_m_e": null, "hole_frohlich_coupling": null, "hole_polaron_binding_meV": null, "hole_polaron_mass_m_e": null, "mean_longitudinal_polar_phonon_meV": null}, "structure": {"cell": {"a": 7.864, "b": 10.199, "c": 10.325}, "sites": [["K", "4d", 0.177, 0.25, 0.25], ["In", "4c", 0.25, 0, 0.6793], ["Br", "8e", 0.0049, 0.546, 0.3208], ["Br", "8e", 0.1521, 0.6923, 0.9549]], "relaxed_in": "r²SCAN+rVV10", "starting_structure": "a measured one from the Crystallography Open Database"}, "ground_state": {"method": "r²SCAN+rVV10", "program": "dft", "energy_above_hull_meV_per_atom": 0, "magnetic_order": "none"}, "notes_on_the_results": {"notes": ["A polar vibration is so soft that the coupling depends on small errors in the forces. The lowest polar one lies at 31 cm⁻¹, and its kinetic energy is 88% Br and 10% In. Adding (2.5 meV)² to the square of each vibration's energy changes the coupling by more than our limit of 8%.", "ε∞ is 3.04 and ε₀ is 5.50, and 1/ε∞ − 1/ε₀, as a mean over directions, is 0.147. The longitudinal polar modes that screen most lie between 6 and 31 meV. One mean stands for them only roughly. Of all this, only ε∞ counts as a value.", "Electrons, at Γ: the conductivity mass is 0.44, and α uses ⟨√m⟩² = 0.44. Summed over the polar modes, α is 3.05, and with a mean phonon of 15 meV the length √(ħ/2mω) is 24.1 Å. The polaron is bound by 48.0 meV, and its mass is 0.83. None of these numbers for the electrons counts as a value, since they rest on that soft vibration.", "Holes, at Γ: the conductivity mass is 1.8, and α uses ⟨√m⟩² = 2.3, over 2 bands. Summed over the polar modes, α is 7.00, and with a mean phonon of 15 meV the length √(ħ/2mω) is 10.4 Å. The polaron is bound by 123 meV, and its mass is 82. With the band's anisotropy, the coupling is taken to add to the polaron's mass as α = 8.52 would in a round band. The bands' mixing, which is left out, would make the polaron heavier. By direction and band, the masses run from about 0.61 to 6.5 or more, so one mass stands for them only roughly. The polaron's binding and mass are unsure, since so strongly coupled a carrier may well trap itself and hop, which a large polaron's model doesn't describe. None of these numbers for the holes counts as a value, since they rest on that soft vibration."]}, "run_times": {"this_property": ["r²SCAN+rVV10 finite-difference Γ-point phonons with their ground state (24 atoms, 3×3×3 k-mesh): 92 s on 16 vCPUs (AMD EPYC).", "r²SCAN DFPT permittivity and Born charges with their ground state (24 atoms, 3×3×3 k-mesh, further k-points of its own for the field's response): 29 s on 16 vCPUs (AMD EPYC).", "r²SCAN+rVV10 single point with band energies (24 atoms, 3×3×3 k-mesh, bands at 56 k-points): 36 s on 16 vCPUs (Intel Xeon).", "Together these used 42 vCPU-minutes."]}}